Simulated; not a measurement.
{"formula": "K2PdAs2Se6", "space_group": "P-3", "property": "band gap", "method": {"name": "HSE06, without phonons or spin–orbit coupling, but for the values that name the coupling", "program": "dft", "known_error": "In our tests on nine compounds of Pd, Pt or Ir without moments, none an oxide, fluoride or chloride, HSE06 missed the measured gap by 0.3 eV on average, either way."}, "notes": ["HSE06's band edges were sought on its k-mesh, at points where the ground state's bands lie at or near their edges, and where its own levels pointed to a narrower gap. So a place that symmetry doesn't fix is usually taken from those bands, and is only rough.", "Coordinates of k are in the reciprocal axes of the conventional cell."], "structure": {"cell": {"a": 6.824, "c": 7.288}, "sites": [["K", "2d", "1/3", "2/3", 0.4109], ["Pd", "1a", 0, 0, 0], ["As", "2d", "1/3", "2/3", 0.9574], ["Se", "6g", 0.0988, 0.3269, 0.7857]], "relaxed_in": "r²SCAN+rVV10", "starting_structure": "a calculated one, made by putting other elements into a structure from the Materials Project or the Crystallography Open Database and relaxing it with the learned potential PET-OMat"}, "values": {"band_gap_eV": 0.82, "gap_type": "indirect", "valence_top_at": "near k = (0.19, −0.11, 0.48)", "conduction_bottom_at": "L", "least_direct_gap_eV": 1.2, "least_direct_gap_at": "near k = (0.32, −0.01, 0.37)", "band_gap_with_spin_orbit_eV": 0.82}, "ground_state": {"method": "r²SCAN+rVV10", "program": "dft", "energy_above_hull_meV_per_atom": 23, "band_gap_eV": 0.4, "magnetic_order": "none"}, "notes_on_the_results": {"notes": ["Spin–orbit coupling doesn't change the gap in r²SCAN on this structure, and so is taken not to change HSE06's."]}, "run_times": {"this_property": ["HSE06 single point with band energies (11 atoms, 4×4×4 k-mesh, bands at 2 k-points): 43 s on 16 vCPUs (Intel Xeon).", "HSE06 single point (11 atoms, 4×4×4 k-mesh): 30 s on 16 vCPUs (Intel Xeon).", "r²SCAN single point, 2 runs (11 atoms): 16 s (4×4×4 k-mesh) and 27 s (150 k-points) on 4 vCPUs (Intel Xeon).", "r²SCAN single point with band energies, 2 runs (11 atoms, 96 k-points): 14 s (bands at 52 k-points) and 19 s (bands at 106 k-points) on 16 vCPUs (Intel Xeon).", "r²SCAN+SOC single point with band energies (11 atoms, 4×4×4 k-mesh, with a search for the band edges over many further k-points): 17 s on 16 vCPUs (Intel Xeon).", "Together these used 36 vCPU-minutes.", "Of these, the runs added for a study of the band edges with spin–orbit coupling (methods run: r²SCAN, r²SCAN+SOC) used 16 vCPU-minutes.", "A calculation may also rest on runs that weren't added for it."]}}